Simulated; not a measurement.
{"formula": "AgCu2PSe4", "space_group": "I-42m", "property": "surface energy and band edges", "of": {"face": "(1 1 0)", "terminations": ["half a plane of Se, with 2 Cu at 0.23 Å beneath it as cut", "half a plane of Se, with AgPSe2 at 1.81 Å beneath it as cut"]}, "method": {"name": "r²SCAN on a slab", "program": "dft"}, "notes": ["The cut leaves half of one plane on each side, and a face that ends in a whole plane can have very different values.", "The cut breaks 7.1 Cu–Se (2.40 Å), 3.5 Ag–Se (2.65 Å) and 1.2 P–Se (2.26 Å) bonds per nm², for the two new faces together.", "The slab's two sides differ, so its energy and stress are their means, and any pair of numbers is in the order of the terminations.", "The slab is bare and stoichiometric. A learned potential (PET-OMat) chose its cut.", "The remaining notes are on the crystal's structure and ground state.", "r²SCAN puts Cu's and Ag's filled d levels too high, so such a compound's gap is typically 0.6 to 1.1 eV too narrow, and can close."], "caution": "Some of these results are doubtful; see the notes after them.", "structure": {"cell": {"a": 5.788, "c": 10.389}, "sites": [["Ag", "2a", 0, 0, 0], ["Cu", "4d", 0, 0.5, 0.25], ["P", "2b", 0, 0, 0.5], ["Se", "8i", 0.2214, 0.2214, 0.3693]], "relaxed_in": "r²SCAN", "starting_structure": "a calculated one from the Alexandria database", "slab": {"atoms": 80, "thickness_A": 20.5, "surface_cell": {"a": 6.61, "b": 13.23, "gamma": 76.5}}}, "values": {"mean_surface_energy_J_per_m2": null, "ionisation_energy_eV": null, "electron_affinity_eV": null}, "ground_state": {"method": "r²SCAN", "program": "dft", "energy_above_hull_meV_per_atom": 0, "magnetic_order": "none"}, "notes_on_the_results": {"notes": ["As cut, the slab seems to have an electric field inside, from a polar cut or from charge that passes between its sides, and it wasn't relaxed. Another termination of this face needn't have one. Such a field tilts a slab's levels, and makes its energy depend on its thickness. So its figures are unreliable, and none is given as a value."], "on_the_method": {"known_error": "None applies, since it gives no value."}}, "run_times": {"this_property": ["The learned potential PET-OMat, first guess at the structure, which DFT may not use (8 atoms): 10 s on 4 vCPUs (AMD EPYC).", "The learned potential PET-OMat, screening and relaxations of candidate slabs, 3 runs (at most 128 atoms): from 42 s (1 face) to 4.2 min (13 faces) on 16 vCPUs (Intel Xeon), summing to 5.9 min.", "r²SCAN relaxation in a fixed cell, 7 runs (cell with vacuum): from 25 s (24 atoms, 16 k-points, 5 steps) to 2.1 min (64 atoms, 8 k-points, 6 steps) on 16 vCPUs (AMD EPYC), summing to 7.3 min.", "r²SCAN single point, 7 runs: from 19 s (8 atoms, 175 k-points) to 1.7 min (8 atoms, 1,296 k-points) on 4 vCPUs (AMD EPYC), summing to 5.5 min.", "r²SCAN single point, 12 runs: from 22 s (32 atoms, 25 k-points, cell with vacuum) to 7.4 min (80 atoms, 45 k-points, cell with vacuum) on 16 vCPUs (AMD EPYC), summing to 21 min.", "r²SCAN single point with band energies, 2 runs (cell with vacuum): 46 s (32 atoms, 25 k-points, bands at 28 k-points) and 2.9 min (64 atoms, 15 k-points, bands at 18 k-points) on 16 vCPUs (AMD EPYC).", "r²SCAN single point with band energies (8 atoms, 5×5×5 k-mesh, bands at 1 k-point): 9 s on 4 vCPUs (AMD EPYC).", "HSE06 single point with band energies (8 atoms, 5×5×5 k-mesh, bands at 4 k-points): 52 s on 16 vCPUs (AMD EPYC).", "HSE06 single point, 2 runs (24 atoms, cell with vacuum): 4.6 min (9 k-points) and 19 min (16 k-points) on 16 vCPUs (AMD EPYC).", "HSE06 single point (48 atoms, 6 k-points, cell with vacuum): 41 min on 32 vCPUs (AMD EPYC).", "Together these used 39 vCPU-hours.", "These runs were for 4 cuts of its faces together."]}}